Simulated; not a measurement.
{"material": "TiSi₂ on BAs(001)", "family": "semiconductors under one contact", "design": {"semiconductor": "BAs", "face": "(001)", "contact": "TiSi2"}, "name": "TiSi₂ on BAs(001)", "semiconductor": "BAs", "semiconductor_face": "(001)", "contact": "TiSi2", "contact_structure": "C54", "contact_space_group": "Fddd", "spin": "none, so any magnetic order is left out", "terminating_element": null, "segregated_element": null, "method": "Periodic cells of alternating semiconductor and contact, each with two interfaces and its own orientation of the contact, which takes the strain. The learned potential PET-MAD chose each cell's endings and arrangement. Our DFT code then relaxed all but the semiconductor's middle in r²SCAN (PAW, 480 eV). A barrier joins r²SCAN's Fermi level to the bulk's HSE06 band edges through the electrostatic potential in that middle, with spin–orbit coupling in the valence edge. It and the interface energy are means of the cell's two interfaces. The interface energy is against the bulk semiconductor and the strained contact, whose strain energy is the learned potential's, at the chemical potentials given, which are in the middle of any range that is left free, and against the pure element for any added atoms. That with no reservoir has each cell at the potentials that favour it least, of those that the two crystals allow. A relaxation has settled once its forces are under 0.12 eV/Å and the next step promises under 0.03 eV, or once they are under 0.35 eV/Å and two steps have gained under 0.03 eV.", "check_against_measurements": {"summary": "The calculated electron barriers were compared with 84 published values, for cleanly laid metals and a few silicides on 16 semiconductors, and their difference between two semiconductors under one contact was 0.42 eV off (root mean square), or 0.38 eV without two partly finished cases. Diamond, SiC, GaN and ZnO were then set aside, as their barriers had been 0.6 to 1.2 eV off in separate checks of changing the contact, and on the other eleven it was 0.30 eV off, against 0.58 eV for predicting none, with barriers that were 0.16 eV too low on average, and nearly 0.4 eV on ZnS, ZnTe and CdTe. The difference between two contacts on one III–V crystal was worse than predicting none, and so was that between two nitrides or other such compounds on Si or Ge. On Ge, counting a later comparison, six of the seven contacts that were calculated under 0.35 eV measure 0.49 to 0.60. The ordered alloys, InAs, GaSb, AlSb, AlP, BP, BAs, BeTe, CdSe, the polar faces of CdS, compound contacts on any of these but Si and Ge, hole barriers, interface energies and the effect of changing the face are unchecked.", "properties": {"electron barrier": {"bar": "missed, with an error in a change of 0.42 eV, against a bar of 0.40 and 1.50 for predicting no change, once two partly finished cases are counted", "least_change_taken_as_resolved": "0.45 eV"}}, "failed": {"a barrier's change between two contacts on one III–V crystal": "an error in a change of 0.22 eV, against a bar of 0.40 and 0.17 for predicting no change", "a barrier's change between two nitrides or other such compounds on Si or Ge": "an error in a change of 0.36 eV, against a bar of 0.40 and 0.26 for predicting no change"}}, "notes": ["with one cell, the barrier is that of the arrangement found, and another search could give a different one", "arsenic's chemical potential is against its layers as r²SCAN relaxed them, which lie much further apart than in grey arsenic", "every interface is clean and at 0 K; the search lets the outer 3 to 4 Å of each crystal mix, which for a reactive metal can take up most or all of the contact, as that may be only 11 Å thick", "the search is short and can miss the lowest arrangement, and the barriers have no image lowering or band bending", "the k-mesh is shifted to leave out the zone's centre, so states at a band's very edge aren't sampled; a negative barrier means that the Fermi level lies in the band, and its size is rough", "VASP supplied the band edges' small steps from the k-mesh to the true extrema, and the spin–orbit shift"], "caution": "Some of these results are doubtful; see the notes after them.", "electron_barrier_eV": 1.27, "hole_barrier_eV": 0.49, "hse06_band_gap_eV": 1.76, "interface_energy_J_per_m2": 1.25, "interface_energy_with_no_reservoir_J_per_m2": 1.66, "values_are": "means over the cells", "cells_without_a_result": 0, "barrier_standard_error_eV": 0.14, "barrier_standard_error_is": "from the 0.14 eV by which such a contact's cells usually scatter", "chemical_potentials_against_the_elements_eV": {"B": -0.1, "As": -0.1, "Ti": -0.79, "Si": -0.4}, "cells": [{"contact_face": "(111)", "contact_strains_percent": [4.1, -2.4], "area_angstrom2": 68.7, "formula": "As61B54Si41Ti24", "electron_barrier_eV": 1.27, "hole_barrier_eV": 0.49, "interface_energy_J_per_m2": 1.25, "rough_electron_barriers_at_the_semiconductors_upper_and_lower_faces_from_the_field_in_its_middle_eV": [1.21, 1.33], "k_mesh": [4, 4, 1], "largest_force_eV_per_angstrom": 0.051, "relaxation_settled": true, "thickest_mixed_layer_angstrom": 0.0, "contact_atoms": 65, "contact_atoms_over_3.6_angstrom_from_the_semiconductors": 44, "structure_from_the_learned_potential": {"lattice_angstrom": [[-3.384, 6.769, 0.0], [-6.769, -6.769, 0.0], [1.534, -2.901, 37.483]], "species": ["Si", "Si", "Si", "Si", "Si", "Si", "Si", "Si", "Si", "Ti", "Ti", "Ti", "Si", "Si", "Ti", "Ti", "Ti", "Si", "As", "As", "As", "As", "As", "As", "B", "B", "B", "B", "B", "B", "As", "As", "As", "As", "As", "As", "B", "B", "B", "B", "B", "B", "As", "As", "As", "As", "As", "As", "B", "B", "B", "B", "B", "B", "As", "As", "As", "As", "As", "As", "B", "B", "B", "B", "B", "B", "As", "As", "As", "As", "As", "As", "B", "B", "B", "B", "B", "B", "As", "As", "As", "As", "As", "As", "B", "B", "B", "B", "B", "B", "As", "As", "As", "As", "As", "As", "B", "B", "B", "B", "B", "B", "As", "As", "As", "As", "As", "As", "B", "B", "B", "B", "B", "B", "As", "As", "As", "As", "As", "As", "B", "B", "B", "B", "B", "B", "As", "As", "As", "As", "As", "As", "As", "Si", "Ti", "Ti", "Ti", "Si", "Ti", "Ti", "Ti", "Si", "Si", "Si", "Si", "Si", "Si", "Si", "Si", "Si", "Si", "Si", "Si", "Ti", "Ti", "Ti", "Ti", "Ti", "Ti", "Si", "Si", "Si", "Si", "Si", "Si", "Si", "Si", "Si", "Si", "Si", "Si", "Ti", "Ti", "Ti", "Ti", "Ti", "Ti", "Si", "Si", "Si"], "cartesian_positions_angstrom": [[-2.317, 2.653, -15.745], [-3.442, -1.852, -15.728], [-7.966, 0.41, -15.712], [-4.367, 4.229, -15.586], [-5.491, -0.287, -15.546], [-6.58, -4.775, -15.5], [-2.254, 0.245, -14.609], [-7.845, -2.042, -14.552], [-6.805, 2.457, -14.506], [-4.314, 1.874, -14.239], [-5.384, -2.637, -14.177], [-9.915, -0.364, -14.157], [-3.039, 3.931, -13.444], [-4.182, -0.588, -13.388], [-2.126, -2.13, -13.349], [-1.143, 2.226, -13.327], [-6.753, 0.017, -13.317], [-5.279, -5.02, -13.092], [-1.626, 0.034, -11.559], [-5.154, -3.299, -11.452], [-8.468, -0.561, -11.388], [-5.043, 0.549, -11.316], [-5.033, 3.154, -11.292], [-8.499, -3.119, -11.193], [-3.305, 0.093, -10.234], [-3.441, -3.407, -10.224], [-3.404, 6.693, -10.222], [-6.787, -0.006, -10.199], [-6.742, -3.373, -10.128], [-3.4, 3.384, -10.048], [-3.388, -1.661, -9.058], [-6.754, -5.116, -9.014], [-6.836, 1.694, -8.988], [-6.714, -1.681, -8.951], [-3.329, 1.691, -8.917], [-3.434, 5.09, -8.918], [-5.09, 1.681, -7.797], [-5.04, -1.676, -7.777], [-8.456, -1.679, -7.778], [-5.099, -5.085, -7.769], [-1.73, -1.675, -7.771], [-1.656, 1.679, -7.757], [-5.093, 3.384, -6.595], [-5.07, -3.38, -6.588], [-8.439, -3.382, -6.585], [-5.076, 0.006, -6.578], [-8.463, 0.001, -6.571], [-1.697, -0.0, -6.561], [-3.389, 0.01, -5.376], [-3.384, 3.384, -5.4], [-6.769, -6.776, -5.376], [-6.76, -3.376, -5.382], [-6.769, 0.0, -5.381], [-3.386, -3.388, -5.384], [-3.386, 1.699, -4.188], [-3.384, 5.072, -4.189], [-6.767, -5.075, -4.189], [-6.767, -1.69, -4.185], [-6.768, 1.694, -4.186], [-3.385, -1.69, -4.189], [-1.692, -1.692, -2.992], [-1.692, 1.692, -2.992], [-8.461, -1.692, -2.992], [-5.077, -5.077, -2.992], [-5.077, -1.692, -2.992], [-5.077, 1.692, -2.992], [-1.692, 0.0, -1.795], [-8.461, -3.384, -1.795], [-8.461, 0.0, -1.795], [-5.077, -3.384, -1.795], [-5.077, 0.0, -1.795], [-5.077, 3.384, -1.795], [-3.384, 3.384, -0.598], [-6.769, -6.769, -0.598], [-6.769, -3.384, -0.598], [-6.769, 0.0, -0.598], [-3.384, -3.384, -0.598], [-3.384, 0.0, -0.598], [-3.384, 5.077, 0.598], [-6.769, -5.077, 0.598], [-6.769, -1.692, 0.598], [-6.769, 1.692, 0.598], [-3.384, -1.692, 0.598], [-3.384, 1.692, 0.598], [-1.692, 1.692, 1.795], [-8.461, -1.692, 1.795], [-8.461, 1.692, 1.795], [-5.077, -1.692, 1.795], [-5.077, 1.692, 1.795], [-1.692, -1.692, 1.795], [-8.461, -3.384, 2.992], [-8.461, 0.0, 2.992], [-5.077, -3.384, 2.992], [-5.077, 0.0, 2.992], [-5.077, 3.384, 2.992], [-1.692, 0.0, 2.992], [-10.15, -0.005, 4.193], [-6.775, -3.403, 4.187], [-6.772, -0.009, 4.183], [-3.38, -3.379, 4.179], [-3.386, 0.014, 4.186], [-3.386, 3.388, 4.197], [-6.78, -5.092, 5.402], [-6.776, -1.716, 5.373], [-6.775, 1.693, 5.361], [-3.369, -1.676, 5.366], [-3.385, 1.704, 5.403], [-3.379, 5.08, 5.401], [-5.066, -1.719, 6.523], [-8.448, 1.675, 6.564], [-5.105, 1.713, 6.57], [-1.693, -1.631, 6.591], [-8.452, -1.737, 6.605], [-1.702, 1.68, 6.628], [-5.105, -0.037, 7.681], [-5.104, 3.461, 7.742], [-5.064, -3.393, 7.738], [-8.444, -0.026, 7.753], [-1.671, 3.338, 7.855], [-1.706, 0.027, 7.89], [-6.746, -0.083, 8.918], [-3.46, 3.384, 8.95], [-3.401, -3.322, 8.972], [-3.517, -0.016, 8.989], [-10.074, 0.022, 9.016], [-6.665, -3.404, 9.028], [-6.486, 1.641, 9.977], [-3.222, 5.06, 10.089], [-3.953, 1.706, 10.102], [-6.608, -1.71, 10.244], [-6.243, -5.085, 10.261], [-3.819, -1.672, 10.32], [-1.544, 2.248, 11.427], [-4.477, 5.369, 12.071], [-3.112, 0.275, 12.163], [-7.577, 2.506, 12.165], [-8.635, -2.027, 12.207], [-5.616, 0.951, 12.312], [-5.479, -1.546, 12.905], [-6.694, -6.013, 13.077], [-4.418, 3.0, 13.224], [-7.598, 0.097, 13.41], [-3.042, -2.163, 13.432], [-1.957, 2.487, 13.696], [-5.507, -3.9, 14.288], [-3.228, 5.169, 14.388], [-4.309, 0.625, 14.454], [-7.432, -2.312, 14.545], [-1.871, -0.056, 14.59], [-6.413, 2.181, 14.617], [-3.328, 2.663, 15.682], [-8.918, 0.415, 15.547], [-4.425, -1.863, 15.516], [-7.471, -4.671, 15.868], [-6.373, -0.166, 15.847], [-5.253, 4.352, 15.853], [-4.326, -4.222, 16.787], [-3.186, 0.286, 16.808], [-8.806, -1.966, 16.784], [-5.19, 1.969, 17.158], [-0.635, -0.275, 17.121], [-6.268, -2.525, 17.106], [-2.008, 2.444, 18.075], [-7.653, 0.188, 18.066], [-3.157, -2.07, 18.06], [-4.017, 4.019, 18.275], [-6.279, -5.013, 18.278], [-5.164, -0.498, 18.283], [-7.656, -2.288, 19.22], [-6.542, 2.219, 19.233], [-2.02, -0.041, 19.217], [-5.119, -2.856, 19.55], [-3.993, 1.657, 19.551], [-9.622, -0.597, 19.541], [-5.308, 4.366, 20.476], [-7.552, -4.655, 20.492], [-6.435, -0.147, 20.499], [-2.75, 3.806, 20.777], [-8.404, 1.522, 20.8], [-3.89, -0.719, 20.803]]}, "structure_relaxed_in_r2scan": {"lattice_angstrom": [[-3.384, 6.769, 0.0], [-6.769, -6.769, 0.0], [1.674, -2.942, 37.583]], "species": ["Si", "Si", "Si", "Si", "Si", "Si", "Si", "Si", "Si", "Ti", "Ti", "Ti", "Si", "Si", "Ti", "Ti", "Ti", "Si", "As", "As", "As", "As", "As", "As", "B", "B", "B", "B", "B", "B", "As", "As", "As", "As", "As", "As", "B", "B", "B", "B", "B", "B", "As", "As", "As", "As", "As", "As", "B", "B", "B", "B", "B", "B", "As", "As", "As", "As", "As", "As", "B", "B", "B", "B", "B", "B", "As", "As", "As", "As", "As", "As", "B", "B", "B", "B", "B", "B", "As", "As", "As", "As", "As", "As", "B", "B", "B", "B", "B", "B", "As", "As", "As", "As", "As", "As", "B", "B", "B", "B", "B", "B", "As", "As", "As", "As", "As", "As", "B", "B", "B", "B", "B", "B", "As", "As", "As", "As", "As", "As", "B", "B", "B", "B", "B", "B", "As", "As", "As", "As", "As", "As", "As", "Si", "Ti", "Ti", "Ti", "Si", "Ti", "Ti", "Ti", "Si", "Si", "Si", "Si", "Si", "Si", "Si", "Si", "Si", "Si", "Si", "Si", "Ti", "Ti", "Ti", "Ti", "Ti", "Ti", "Si", "Si", "Si", "Si", "Si", "Si", "Si", "Si", "Si", "Si", "Si", "Si", "Ti", "Ti", "Ti", "Ti", "Ti", "Ti", "Si", "Si", "Si"], "cartesian_positions_angstrom": [[-2.358, 2.666, -15.844], [-3.464, -1.841, -15.786], [-7.981, 0.425, -15.771], [-4.398, 4.247, -15.666], [-5.497, -0.287, -15.609], [-6.641, -4.771, -15.583], [-2.254, 0.251, -14.665], [-7.826, -2.041, -14.57], [-6.783, 2.482, -14.493], [-4.298, 1.86, -14.358], [-5.379, -2.641, -14.258], [-9.899, -0.394, -14.285], [-3.023, 3.915, -13.54], [-4.168, -0.571, -13.395], [-2.098, -2.111, -13.385], [-1.149, 2.186, -13.344], [-6.734, 0.001, -13.352], [-5.303, -5.007, -13.187], [-1.652, 0.051, -11.508], [-5.133, -3.334, -11.453], [-8.462, -0.512, -11.365], [-5.031, 0.505, -11.293], [-5.065, 3.178, -11.281], [-8.489, -3.13, -11.21], [-3.302, 0.086, -10.193], [-3.436, -3.418, -10.195], [-3.404, 6.702, -10.219], [-6.772, -0.014, -10.178], [-6.732, -3.378, -10.142], [-3.403, 3.38, -10.067], [-3.39, -1.668, -9.03], [-6.756, -5.113, -9.007], [-6.83, 1.684, -8.963], [-6.711, -1.692, -8.945], [-3.342, 1.697, -8.906], [-3.424, 5.085, -8.925], [-5.09, 1.684, -7.78], [-5.042, -1.682, -7.762], [-8.452, -1.685, -7.776], [-5.102, -5.088, -7.759], [-1.725, -1.68, -7.767], [-1.655, 1.681, -7.752], [-5.094, 3.384, -6.585], [-5.071, -3.384, -6.577], [-8.44, -3.382, -6.579], [-5.072, 0.004, -6.569], [-8.465, -0.006, -6.567], [-1.696, -0.002, -6.56], [-3.385, 0.008, -5.37], [-3.384, 3.385, -5.396], [-6.77, -6.778, -5.373], [-6.761, -3.378, -5.377], [-6.768, -0.002, -5.378], [-3.386, -3.388, -5.376], [-3.385, 1.698, -4.186], [-3.384, 5.071, -4.186], [-6.768, -5.077, -4.186], [-6.767, -1.691, -4.182], [-6.769, 1.691, -4.184], [-3.386, -1.692, -4.185], [-1.692, -1.692, -2.992], [-1.692, 1.692, -2.992], [-8.461, -1.692, -2.992], [-5.077, -5.077, -2.992], [-5.077, -1.692, -2.992], [-5.077, 1.692, -2.992], [-1.692, 0.0, -1.795], [-8.461, -3.384, -1.795], [-8.461, 0.0, -1.795], [-5.077, -3.384, -1.795], [-5.077, 0.0, -1.795], [-5.077, 3.384, -1.795], [-3.384, 3.384, -0.598], [-6.769, -6.769, -0.598], [-6.769, -3.384, -0.598], [-6.769, 0.0, -0.598], [-3.384, -3.384, -0.598], [-3.384, 0.0, -0.598], [-3.384, 5.077, 0.598], [-6.769, -5.077, 0.598], [-6.769, -1.692, 0.598], [-6.769, 1.692, 0.598], [-3.384, -1.692, 0.598], [-3.384, 1.692, 0.598], [-1.692, 1.692, 1.795], [-8.461, -1.692, 1.795], [-8.461, 1.692, 1.795], [-5.077, -1.692, 1.795], [-5.077, 1.692, 1.795], [-1.692, -1.692, 1.795], [-8.461, -3.384, 2.992], [-8.461, 0.0, 2.992], [-5.077, -3.384, 2.992], [-5.077, 0.0, 2.992], [-5.077, 3.384, 2.992], [-1.692, 0.0, 2.992], [-10.15, -0.002, 4.192], [-6.776, -3.4, 4.184], [-6.774, -0.008, 4.182], [-3.38, -3.377, 4.175], [-3.387, 0.015, 4.185], [-3.388, 3.39, 4.193], [-6.781, -5.088, 5.398], [-6.784, -1.715, 5.368], [-6.78, 1.697, 5.358], [-3.376, -1.677, 5.363], [-3.392, 1.707, 5.397], [-3.381, 5.081, 5.395], [-5.077, -1.717, 6.517], [-8.453, 1.684, 6.566], [-5.113, 1.714, 6.561], [-1.695, -1.633, 6.583], [-8.458, -1.729, 6.6], [-1.707, 1.686, 6.615], [-5.116, -0.037, 7.674], [-5.111, 3.459, 7.738], [-5.072, -3.38, 7.75], [-8.45, -0.02, 7.75], [-1.679, 3.342, 7.845], [-1.718, 0.03, 7.865], [-6.752, -0.074, 8.918], [-3.46, 3.385, 8.947], [-3.403, -3.309, 8.971], [-3.525, -0.018, 8.966], [-10.093, 0.039, 9.004], [-6.69, -3.396, 9.031], [-6.503, 1.668, 9.96], [-3.249, 5.08, 10.082], [-3.958, 1.687, 10.067], [-6.647, -1.707, 10.248], [-6.26, -5.081, 10.25], [-3.772, -1.65, 10.307], [-1.578, 2.266, 11.442], [-4.537, 5.369, 12.05], [-3.115, 0.317, 12.196], [-7.615, 2.439, 12.159], [-8.679, -2.035, 12.219], [-5.611, 0.947, 12.342], [-5.489, -1.553, 12.889], [-6.747, -5.978, 13.076], [-4.431, 3.029, 13.24], [-7.622, 0.095, 13.414], [-3.076, -2.202, 13.416], [-1.967, 2.509, 13.727], [-5.532, -3.9, 14.289], [-3.245, 5.178, 14.412], [-4.307, 0.649, 14.491], [-7.426, -2.323, 14.567], [-1.88, -0.046, 14.619], [-6.428, 2.181, 14.619], [-3.282, 2.678, 15.712], [-8.885, 0.431, 15.552], [-4.394, -1.846, 15.546], [-7.461, -4.664, 15.887], [-6.36, -0.17, 15.859], [-5.252, 4.336, 15.854], [-4.286, -4.208, 16.818], [-3.16, 0.294, 16.845], [-8.766, -1.946, 16.817], [-5.175, 1.944, 17.182], [-0.619, -0.281, 17.137], [-6.246, -2.536, 17.127], [-1.976, 2.442, 18.102], [-7.617, 0.184, 18.079], [-3.114, -2.066, 18.084], [-3.962, 4.013, 18.302], [-6.216, -5.022, 18.313], [-5.12, -0.507, 18.322], [-7.574, -2.279, 19.261], [-6.454, 2.234, 19.295], [-1.948, -0.044, 19.252], [-5.062, -2.877, 19.573], [-3.933, 1.635, 19.569], [-9.555, -0.615, 19.559], [-5.225, 4.361, 20.528], [-7.451, -4.652, 20.538], [-6.35, -0.157, 20.562], [-2.683, 3.781, 20.787], [-8.338, 1.487, 20.827], [-3.825, -0.739, 20.848]]}}], "notes_on_the_results": {"notes": ["in cell 1 the two interfaces together are rich in the semiconductor's anions, as the search could choose among a face's endings and add atoms; a real contact with fewer to draw on could have another barrier", "the search could add or remove atoms at the chemical potentials given, as if from a reservoir, and the interface energy includes what that gained; had the two crystals been their only source, with pure elements left over, the same cells would give 1.66 J/m², or less if those elements reacted in turn"]}, "run_times": ["structure search with the learned potential PET-MAD, 2 runs (180 atoms): 1,499 to 1,517 s each on 16 vCPUs (AMD EPYC).", "r²SCAN relaxation in our DFT code (180 atoms): 291 s on 16 vCPUs (AMD EPYC).", "r²SCAN single point in our DFT code (180 atoms): 920 s on 16 vCPUs (AMD EPYC)."]}